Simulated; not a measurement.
{"formula": "BaAuGeTe3", "space_group": "P2_1/m", "property": "plasma frequency and Fermi velocity", "method": {"name": "r²SCAN+rVV10", "program": "The DFT code and BoltzTraP2 26.3.1", "known_error": "In our tests on 28 metals, its plasma frequencies missed the measured ones by 13% in the median and were mostly too high, most of all in the magnets Fe and FeSn, at 1.7 and 2.6 times the measured."}, "notes": ["BoltzTraP2 interpolated the bands from 1131 irreducible k-points. The sums over the Fermi surface are at 300 K, without spin–orbit coupling. The plasma frequency is Drude's, unscreened. All electrons are taken to have one mean free path λ, which isn't calculated. Correlations that make electrons heavier are left out."], "values": {"plasma_frequency_eV": 1.61, "rms_fermi_velocity_1e5_m_per_s": 2.32, "resistivity_times_mean_free_path_1e-16_ohm_m2": 48.6, "lowest_plasma_frequency_eV": 1.1, "highest_plasma_frequency_eV": 2.02, "resistivity_times_mean_free_path_along_best_axis_1e-16_ohm_m2": 33.0, "resistivity_times_mean_free_path_along_worst_axis_1e-16_ohm_m2": 88.9}, "structure": {"cell": {"a": 9.034, "b": 4.361, "c": 9.756, "beta": 104.17}, "sites": [["Ba", "2e", 0.1801, 0.25, 0.249], ["Au", "2e", 0.0763, 0.25, 0.5744], ["Ge", "2e", 0.6572, 0.25, 0.1272], ["Te", "2e", 0.1239, 0.25, 0.8774], ["Te", "2e", 0.5521, 0.25, 0.8344], ["Te", "2e", 0.7447, 0.25, 0.4478]], "relaxed_in": "r²SCAN+rVV10", "starting_structure": "a calculated one from the Alexandria database"}, "ground_state": {"method": "r²SCAN+rVV10", "program": "dft", "energy_above_hull_meV_per_atom": 138, "magnetic_order": "none"}, "notes_on_the_results": {"notes": ["The plasma frequency is 2.02 eV along b, 1.57 at 6° from [101] and 1.10 at 10° from [10−1], with a root mean square of 1.61. On their own k-mesh, these sums have 0.57 states per eV and atom at the Fermi level.", "The resistivity times λ is 33.0 × 10⁻¹⁶ Ω m² along b, 49.6 at 3° from [101] and 88.9 at 7° from [10−1], with a harmonic mean of 48.6."]}, "run_times": {"this_property": ["r²SCAN+rVV10 single point with band energies, 7 runs (12 atoms, 140 k-points): from 19 s (bands at 172 k-points) to 75 s (bands at 1,131 k-points) on 16 vCPUs, summing to 4.5 min.", "BoltzTraP2, band interpolation and Boltzmann transport, 4 runs (12 atoms, 4 bands): from 2 s (63 irreducible k-points) to 6 s (1,131 irreducible k-points) on 4 vCPUs (AMD EPYC), summing to 14 s.", "Together these used 73 vCPU-minutes."]}}